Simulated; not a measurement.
{"formula": "BiNiO4", "space_group": "I4_1md", "property": "magnetic ground state among collinear orders", "method": {"name": "r²SCAN+U (U = 2.4 eV on Ni)", "program": "dft", "known_error": "On oxides and halides with a U in our tests, it told rightly whether a magnet has a net moment or is an antiferromagnet in 158 of 184, missed measured ordered moments by 0.3 μB on average, and gave an order to 10 of 11 that really have none. Its competing phases and elements may have used one too. Put on one zero, their energies agreed within 0.13 meV per atom in nine of ten, but about one magnetic run in fifty ended in another state."}, "notes": ["The moments are spins alone, and a site's is that within a sphere whose radius is about 0.4 of its atom's shortest bond.", "A label such as O1 counts that element's sites, in the structure's order.", "The values with spin–orbit coupling rest on a further run, with no atom moved and the spins started along c. All the others leave it out.", "In our tests on oxides, the gap in r²SCAN with a U missed measured ones by 0.5 eV on average, and was about as often too wide as too narrow."], "caution": "Some of these results are doubtful; see the notes after them.", "values": {"magnetic_order": "ferromagnetic", "kind_of_order_is_decided_in_this_method": true, "net_moment_μB_per_formula_unit": 1.0, "magnetisation_T": 0.17, "site_moments_μB": {"Ni": 1.17, "O1": -0.1}, "with_spin_orbit": {"sizes_of_spin_moments_μB": {"Ni": 1.17}, "net_spin_moment_μB_per_formula_unit": 1.0}, "without_it_on_the_same_k_points": {"sizes_of_spin_moments_μB": {"Ni": 1.17}, "net_spin_moment_μB_per_formula_unit": 1.0}, "list_of_orders": [{"order": "parallel spins", "energy_meV_per_magnetic_atom": 0}, {"order": "spins opposed in 1/4 of the Ni–Ni pairs at 3.71 Å and half at 5.69 Å", "energy_meV_per_magnetic_atom": 46}, {"order": "spins opposed in half of the Ni–Ni pairs at 3.71 Å and all at 5.69 Å", "energy_meV_per_magnetic_atom": 82}, {"order": "spins opposed in half of the Ni–Ni pairs at 3.71 Å and half at 5.69 Å", "energy_meV_per_magnetic_atom": 84}, {"order": "spins opposed in all of the Ni–Ni pairs at 3.71 Å and none at 5.69 Å", "energy_meV_per_magnetic_atom": 147}]}, "structure": {"cell": {"a": 6.758, "c": 6.168}, "sites": [["Bi", "4a", 0, 0, 0], ["Ni", "4a", 0, 0, 0.4934], ["O", "8b", 0, 0.3098, 0.5158], ["O", "8b", 0, 0.3132, 0.9797]], "relaxed_in": "r²SCAN+U (U = 2.4 eV on Ni)", "starting_structure": "a calculated one from the Alexandria database"}, "ground_state": {"method": "r²SCAN+U", "program": "dft", "energy_above_hull_meV_per_atom": 97}, "notes_on_the_results": {"notes": ["By their coarse meshes of k-points, the list's energies can be several meV off.", "This is the lowest state found from seven collinear starts. The list's distances and energies, per Ni, are from rougher runs with fewer k-points, on the structure relaxed from parallel spins. With the two compared states relaxed and with the full k-points, the best other state lies 39 meV per Ni higher. The list leaves out further states, from +120 up.", "The electrons with a U may settle in several states, and this is the lowest that a search found in this cell."]}}